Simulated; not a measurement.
{"series": "Core levels after adsorption of MgCp2 on monoclinic HfO₂(-111)", "what_changes": "how the surface is ended", "about": "These values are gathered from the members' own records, and the series may have further members that aren't given here. A pair of members is compared in the methods that have both. The methods disagree on it if two put it in opposite orders, each by more than any stated margin, and it's otherwise too close to tell if one is within that margin. Signs are counted likewise. A percentage is null where the mean size is within the margin. Agreement between methods doesn't show that they're right.", "quantities": [{"quantity": "Mg 2p3/2 binding energy from the clean face's vacuum level, in eV", "methods_and_checks": ["Plane-wave PAW DFT in VASP 6.6.1, as the difference of total energies with and without a core hole, corrected on a surface for the hole's periodic images. Each functional takes the same structure, which r²SCAN+rVV10 in our DFT code relaxed, mostly from a learned potential's proposal. Each element's binding energies are tied to one measured line, so the functionals' agreement on their size shows little, and it's their changes between members that test them. The runs have a frozen core, and on our test molecules r²SCAN's 2p shifts of Al, Si, P and S were on average 6 to 7% larger than all-electron PySCF's, by up to 0.6 eV, and some metals' were off by as large a share or more. A small shift whose initial- and final-state parts nearly cancel can be off by a larger one. A member with unlike atoms of an element gives the sort that its note names. Unless the quantity names an element, that atom can be of another element from one member to the next, as the one that binds comes first. Outside metals each face has its own zero, its vacuum level, so a change of binding energy between faces includes that of their potentials, and spectra wouldn't show it as it stands. Members can differ in their site and coverage, and their own records have the known errors."], "members": [{"member": "bare monoclinic HfO₂(-111)", "note": "2p3/2 of Mg in MgCp2, bonded to 3 C, and to 3 O of the surface; its own record has a doubt; its sort is unchecked against measurements", "r²SCAN": 55.43, "HSE06": 55.51, "PBEsol": 55.22}, {"member": "fluorinated monoclinic HfO₂(-111), with 18.3 F per nm²", "note": "2p3/2 of Mg in MgCp2, bonded to 6 C, and to F of the surface; its own record has a doubt; its sort is unchecked against measurements", "r²SCAN": 57.76, "HSE06": 57.89, "PBEsol": 57.48}, {"member": "hydroxylated monoclinic HfO₂(-111), with 2.3 terminal OH and 2.3 bridging OH per nm²", "note": "2p3/2 of Mg in MgCp2, bonded to 6 C, and to 2 O of the surface; its own record has a doubt; its sort is unchecked against measurements", "r²SCAN": 55.4, "HSE06": 55.46, "PBEsol": 55.17}], "agreement": {"margin": 0.1, "all methods": {"on_each_member's_sign": {"agree": 3, "disagree": 0}, "on_each_pair's_order": {"agree": 2, "disagree": 0, "too_close_to_tell": 1}}, "HSE06 against r²SCAN": {"on_each_member's_sign": {"agree": 3, "disagree": 0}, "on_each_pair's_order": {"agree": 2, "disagree": 0, "too_close_to_tell": 1}, "mean_difference": 0.09, "mean_absolute_difference_as_percent_of_the_mean_size": 0.2, "mean_absolute_difference_in_changes_between_members_as_percent_of_their_mean_size": 3.0}, "PBEsol against r²SCAN": {"on_each_member's_sign": {"agree": 3, "disagree": 0}, "on_each_pair's_order": {"agree": 2, "disagree": 0, "too_close_to_tell": 1}, "mean_difference": -0.24, "mean_absolute_difference_as_percent_of_the_mean_size": 0.4, "mean_absolute_difference_in_changes_between_members_as_percent_of_their_mean_size": 3.0}}}, {"quantity": "shift from free MgCp2's Mg bonded to 10 C, in eV", "methods_and_checks": ["Plane-wave PAW DFT in VASP 6.6.1, as the difference of total energies with and without a core hole, corrected on a surface for the hole's periodic images. Each functional takes the same structure, which r²SCAN+rVV10 in our DFT code relaxed, mostly from a learned potential's proposal. Each element's binding energies are tied to one measured line, so the functionals' agreement on their size shows little, and it's their changes between members that test them. The runs have a frozen core, and on our test molecules r²SCAN's 2p shifts of Al, Si, P and S were on average 6 to 7% larger than all-electron PySCF's, by up to 0.6 eV, and some metals' were off by as large a share or more. A small shift whose initial- and final-state parts nearly cancel can be off by a larger one. A member with unlike atoms of an element gives the sort that its note names. Unless the quantity names an element, that atom can be of another element from one member to the next, as the one that binds comes first. Outside metals each face has its own zero, its vacuum level, so a change of binding energy between faces includes that of their potentials, and spectra wouldn't show it as it stands. Members can differ in their site and coverage, and their own records have the known errors."], "members": [{"member": "bare monoclinic HfO₂(-111)", "note": "2p3/2 of Mg in MgCp2, bonded to 3 C, and to 3 O of the surface; counted from free MgCp2's Mg bonded to 10 C; its own record has a doubt; its sort is unchecked against measurements", "r²SCAN": -1.23, "HSE06": -1.15, "PBEsol": -1.28}, {"member": "fluorinated monoclinic HfO₂(-111), with 18.3 F per nm²", "note": "2p3/2 of Mg in MgCp2, bonded to 6 C, and to F of the surface; counted from free MgCp2's Mg bonded to 10 C; its own record has a doubt; its sort is unchecked against measurements", "r²SCAN": 1.1, "HSE06": 1.23, "PBEsol": 0.98}, {"member": "hydroxylated monoclinic HfO₂(-111), with 2.3 terminal OH and 2.3 bridging OH per nm²", "note": "2p3/2 of Mg in MgCp2, bonded to 6 C, and to 2 O of the surface; counted from free MgCp2's Mg bonded to 10 C; its own record has a doubt; its sort is unchecked against measurements", "r²SCAN": -1.26, "HSE06": -1.2, "PBEsol": -1.33}], "agreement": {"margin": 0.1, "all methods": {"on_each_member's_sign": {"agree": 3, "disagree": 0}, "on_each_pair's_order": {"agree": 2, "disagree": 0, "too_close_to_tell": 1}}, "HSE06 against r²SCAN": {"on_each_member's_sign": {"agree": 3, "disagree": 0}, "on_each_pair's_order": {"agree": 2, "disagree": 0, "too_close_to_tell": 1}, "mean_difference": 0.09, "mean_absolute_difference_as_percent_of_the_mean_size": 7.5, "mean_absolute_difference_in_changes_between_members_as_percent_of_their_mean_size": 3.0}, "PBEsol against r²SCAN": {"on_each_member's_sign": {"agree": 3, "disagree": 0}, "on_each_pair's_order": {"agree": 2, "disagree": 0, "too_close_to_tell": 1}, "mean_difference": -0.08, "mean_absolute_difference_as_percent_of_the_mean_size": 6.7, "mean_absolute_difference_in_changes_between_members_as_percent_of_their_mean_size": 3.0}}}, {"quantity": "C 1s binding energy from the clean face's vacuum level, in eV", "methods_and_checks": ["Plane-wave PAW DFT in VASP 6.6.1, as the difference of total energies with and without a core hole, corrected on a surface for the hole's periodic images. Each functional takes the same structure, which r²SCAN+rVV10 in our DFT code relaxed, mostly from a learned potential's proposal. Each element's binding energies are tied to one measured line, so the functionals' agreement on their size shows little, and it's their changes between members that test them. The runs have a frozen core, and on our test molecules r²SCAN's 2p shifts of Al, Si, P and S were on average 6 to 7% larger than all-electron PySCF's, by up to 0.6 eV, and some metals' were off by as large a share or more. A small shift whose initial- and final-state parts nearly cancel can be off by a larger one. A member with unlike atoms of an element gives the sort that its note names. Unless the quantity names an element, that atom can be of another element from one member to the next, as the one that binds comes first. Outside metals each face has its own zero, its vacuum level, so a change of binding energy between faces includes that of their potentials, and spectra wouldn't show it as it stands. Members can differ in their site and coverage, and their own records have the known errors."], "members": [{"member": "bare monoclinic HfO₂(-111)", "note": "1s of C in MgCp2, bonded to H and 2 C, and to Hf of the surface; its own record has a doubt; its sort is unchecked against measurements", "r²SCAN": 289.13, "HSE06": 289.17, "PBEsol": 289.22}, {"member": "fluorinated monoclinic HfO₂(-111), with 18.3 F per nm²", "note": "1s of C in MgCp2, bonded to H and 2 C, and to Hf of the surface; its own record has a doubt; its sort is unchecked against measurements", "r²SCAN": 291.23, "HSE06": 291.36, "PBEsol": 291.25}, {"member": "hydroxylated monoclinic HfO₂(-111), with 2.3 terminal OH and 2.3 bridging OH per nm²", "note": "1s of C in MgCp2, bonded to H, 2 C and Mg, and to Hf of the surface; its own record has a doubt; its sort is unchecked against measurements", "r²SCAN": 288.47, "HSE06": 288.51, "PBEsol": 288.57}], "agreement": {"margin": 0.1, "all methods": {"on_each_member's_sign": {"agree": 3, "disagree": 0}, "on_each_pair's_order": {"agree": 3, "disagree": 0}}, "HSE06 against r²SCAN": {"on_each_member's_sign": {"agree": 3, "disagree": 0}, "on_each_pair's_order": {"agree": 3, "disagree": 0}, "mean_difference": 0.07, "mean_absolute_difference_as_percent_of_the_mean_size": 0.0, "mean_absolute_difference_in_changes_between_members_as_percent_of_their_mean_size": 3.3}, "PBEsol against r²SCAN": {"on_each_member's_sign": {"agree": 3, "disagree": 0}, "on_each_pair's_order": {"agree": 3, "disagree": 0}, "mean_difference": 0.07, "mean_absolute_difference_as_percent_of_the_mean_size": 0.0, "mean_absolute_difference_in_changes_between_members_as_percent_of_their_mean_size": 2.9}}}, {"quantity": "shift from free MgCp2's C bonded to H, 2 C and Mg, in eV", "methods_and_checks": ["Plane-wave PAW DFT in VASP 6.6.1, as the difference of total energies with and without a core hole, corrected on a surface for the hole's periodic images. Each functional takes the same structure, which r²SCAN+rVV10 in our DFT code relaxed, mostly from a learned potential's proposal. Each element's binding energies are tied to one measured line, so the functionals' agreement on their size shows little, and it's their changes between members that test them. The runs have a frozen core, and on our test molecules r²SCAN's 2p shifts of Al, Si, P and S were on average 6 to 7% larger than all-electron PySCF's, by up to 0.6 eV, and some metals' were off by as large a share or more. A small shift whose initial- and final-state parts nearly cancel can be off by a larger one. A member with unlike atoms of an element gives the sort that its note names. Unless the quantity names an element, that atom can be of another element from one member to the next, as the one that binds comes first. Outside metals each face has its own zero, its vacuum level, so a change of binding energy between faces includes that of their potentials, and spectra wouldn't show it as it stands. Members can differ in their site and coverage, and their own records have the known errors."], "members": [{"member": "bare monoclinic HfO₂(-111)", "note": "1s of C in MgCp2, bonded to H and 2 C, and to Hf of the surface; counted from free MgCp2's C bonded to H, 2 C and Mg; its own record has a doubt; its sort is unchecked against measurements", "r²SCAN": -0.84, "HSE06": -0.84, "PBEsol": -0.86}, {"member": "fluorinated monoclinic HfO₂(-111), with 18.3 F per nm²", "note": "1s of C in MgCp2, bonded to H and 2 C, and to Hf of the surface; counted from free MgCp2's C bonded to H, 2 C and Mg; its own record has a doubt; its sort is unchecked against measurements", "r²SCAN": 1.26, "HSE06": 1.35, "PBEsol": 1.17}, {"member": "hydroxylated monoclinic HfO₂(-111), with 2.3 terminal OH and 2.3 bridging OH per nm²", "note": "1s of C in MgCp2, bonded to H, 2 C and Mg, and to Hf of the surface; counted from free MgCp2's C bonded to H, 2 C and Mg; its own record has a doubt; its sort is unchecked against measurements", "r²SCAN": -1.5, "HSE06": -1.5, "PBEsol": -1.51}], "agreement": {"margin": 0.1, "all methods": {"on_each_member's_sign": {"agree": 3, "disagree": 0}, "on_each_pair's_order": {"agree": 3, "disagree": 0}}, "HSE06 against r²SCAN": {"on_each_member's_sign": {"agree": 3, "disagree": 0}, "on_each_pair's_order": {"agree": 3, "disagree": 0}, "mean_difference": 0.03, "mean_absolute_difference_as_percent_of_the_mean_size": 2.5, "mean_absolute_difference_in_changes_between_members_as_percent_of_their_mean_size": 3.3}, "PBEsol against r²SCAN": {"on_each_member's_sign": {"agree": 3, "disagree": 0}, "on_each_pair's_order": {"agree": 3, "disagree": 0}, "mean_difference": -0.04, "mean_absolute_difference_as_percent_of_the_mean_size": 3.3, "mean_absolute_difference_in_changes_between_members_as_percent_of_their_mean_size": 2.9}}}, {"quantity": "shift from the substrate's own line, of a surface atom that the species has changed, in eV", "methods_and_checks": ["Plane-wave PAW DFT in VASP 6.6.1, as the difference of total energies with and without a core hole, corrected on a surface for the hole's periodic images. Each functional takes the same structure, which r²SCAN+rVV10 in our DFT code relaxed, mostly from a learned potential's proposal. Each element's binding energies are tied to one measured line, so the functionals' agreement on their size shows little, and it's their changes between members that test them. The runs have a frozen core, and on our test molecules r²SCAN's 2p shifts of Al, Si, P and S were on average 6 to 7% larger than all-electron PySCF's, by up to 0.6 eV, and some metals' were off by as large a share or more. A small shift whose initial- and final-state parts nearly cancel can be off by a larger one. A member with unlike atoms of an element gives the sort that its note names. Unless the quantity names an element, that atom can be of another element from one member to the next, as the one that binds comes first. Outside metals each face has its own zero, its vacuum level, so a change of binding energy between faces includes that of their potentials, and spectra wouldn't show it as it stands. Members can differ in their site and coverage, and their own records have the known errors."], "members": [{"member": "bare monoclinic HfO₂(-111)", "note": "1s of surface O bonded to 2 Hf, and to Mg of the species; its own record has a doubt; its sort is unchecked against measurements", "r²SCAN": -0.56, "HSE06": -0.59, "PBEsol": -0.56}, {"member": "fluorinated monoclinic HfO₂(-111), with 18.3 F per nm²", "note": "4f7/2 of surface Hf bonded to 5 F and 2 O, and to C of the species; its own record has a doubt; its sort is unchecked against measurements. Its energy was slow to settle, probably as electrons drifted into a level that the hole pulls down, so every functional's value may include some or all of that transfer.", "r²SCAN": 1.38, "HSE06": 1.47, "PBEsol": 1.46}, {"member": "hydroxylated monoclinic HfO₂(-111), with 2.3 terminal OH and 2.3 bridging OH per nm²", "note": "4f7/2 of surface Hf bonded to 6 O, and to C of the species; its own record has a doubt; its sort is unchecked against measurements", "r²SCAN": 0.0, "HSE06": 0.01, "PBEsol": 0.02}], "agreement": {"margin": 0.1, "all methods": {"on_each_member's_sign": {"agree": 2, "disagree": 0, "too_close_to_tell": 1}, "on_each_pair's_order": {"agree": 3, "disagree": 0}}, "HSE06 against r²SCAN": {"on_each_member's_sign": {"agree": 2, "disagree": 0, "too_close_to_tell": 1}, "on_each_pair's_order": {"agree": 3, "disagree": 0}, "mean_difference": 0.0233, "mean_absolute_difference_as_percent_of_the_mean_size": 6.7, "mean_absolute_difference_in_changes_between_members_as_percent_of_their_mean_size": 6.2}, "PBEsol against r²SCAN": {"on_each_member's_sign": {"agree": 2, "disagree": 0, "too_close_to_tell": 1}, "on_each_pair's_order": {"agree": 3, "disagree": 0}, "mean_difference": 0.0333, "mean_absolute_difference_as_percent_of_the_mean_size": 5.2, "mean_absolute_difference_in_changes_between_members_as_percent_of_their_mean_size": 4.1}}}]}